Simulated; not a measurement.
{"formula": "SrSnO3", "space_group": "Pnma", "property": "Seebeck coefficient against doping and temperature", "of": {"carriers": "holes"}, "method": {"name": "Boltzmann equation at a constant relaxation time, on r²SCAN's bands with spin–orbit coupling", "program": "The DFT code and BoltzTraP2 26.3.1", "known_error": "In our only tests with gaps over 1 eV in r²SCAN, on three oxides and TiCoSb, whose gaps reach 2.2 eV, it fell short of all 14 measured coefficients, typically by a third. Our checks add no k-points between the lines that a note describes, so a value can occasionally be off by several times what they show, above all where many bands cross near an edge, as in a supercell."}, "notes": ["Each mass is that of one parabolic band with as many holes and the same conductivity or Seebeck coefficient.", "The values without an axis are for grains of all orientations side by side.", "While one sign of carrier conducts, the coefficient depends on how the relaxation time changes with energy, and not on its length. The second set of values has scattering in proportion to the density of states, which in doped crystals missed measurements by more, nearly always falling short, and sometimes had the wrong sign.", "Doping only moves the Fermi level in the static crystal's bands, which is crude at 10²¹ per cm³. Phonon drag and polarons are left out, and whether the crystal can be so doped or so heated isn't calculated.", "The remaining notes are on the crystal's structure and ground state.", "The gap in r²SCAN is typically 20 to 30% too narrow, by our tests."], "caution": "Some of these results are doubtful; see the notes after them.", "structure": {"cell": {"a": 5.73, "b": 8.087, "c": 5.721}, "sites": [["Sr", "4c", 0.0268, 0.25, 0.4944], ["Sn", "4a", 0, 0, 0], ["O", "4c", 0.4865, 0.25, 0.5673], ["O", "8d", 0.2178, 0.5354, 0.7174]], "relaxed_in": "r²SCAN", "starting_structure": "a measured one from the Crystallography Open Database"}, "values": {"net_doping_per_cm3": [1e+18, 1e+19, 1e+20, 1e+21], "seebeck_coefficient_microvolt_per_K": {"300 K": [675, 477, 284, 120], "600 K": [774, 576, 379, 191], "900 K": [825, 627, 429, 235]}, "seebeck_coefficient_with_scattering_by_density_of_states_microvolt_per_K": {"300 K": [606, 408, 216, 64], "600 K": [702, 503, 307, 123], "900 K": [758, 560, 362, 170]}, "seebeck_coefficient_by_axis_microvolt_per_K": {"a": {"300 K": [689, 491, 297, 126], "600 K": [781, 582, 385, 195], "900 K": [828, 630, 432, 237]}, "b": {"300 K": [665, 467, 274, 116], "600 K": [773, 575, 378, 194], "900 K": [831, 633, 435, 243]}, "c": {"300 K": [674, 476, 282, 118], "600 K": [769, 571, 373, 185], "900 K": [816, 618, 420, 225]}}, "conductivity_over_relaxation_time_1e18_per_ohm_m_s": {"300 K": [0.014, 0.14, 1.4, 13], "600 K": [0.011, 0.11, 1.1, 10], "900 K": [0.0086, 0.086, 0.85, 8.0]}, "conductivity_over_relaxation_time_by_axis_1e18_per_ohm_m_s": {"a": {"300 K": [0.012, 0.12, 1.2, 12], "600 K": [0.011, 0.11, 1.1, 10], "900 K": [0.0084, 0.084, 0.84, 7.9]}, "b": {"300 K": [0.014, 0.14, 1.4, 12], "600 K": [0.011, 0.11, 1.1, 9.9], "900 K": [0.0086, 0.086, 0.86, 8.0]}, "c": {"300 K": [0.015, 0.15, 1.5, 13], "600 K": [0.012, 0.12, 1.2, 11], "900 K": [0.0087, 0.087, 0.87, 8.0]}}, "fermi_level_below_the_valence_band_top_eV": {"300 K": [-0.13, -0.07, -0.01, 0.08], "600 K": [-0.34, -0.22, -0.1, 0.04], "900 K": [-0.57, -0.39, -0.21, -0.02]}, "conductivity_mass_in_electron_masses": {"300 K": [2.1, 2.1, 2.1, 2.2], "600 K": [2.5, 2.5, 2.5, 2.8], "900 K": [3.3, 3.3, 3.3, 3.5]}, "seebeck_mass_in_electron_masses": {"300 K": [4.1, 4.1, 4.2, 4.5], "600 K": [4.4, 4.4, 4.4, 4.4], "900 K": [4.3, 4.3, 4.3, 4.3]}, "highest_power_factor_over_relaxation_time_1e10_W_per_m_K2_s": {"300 K": 18, "600 K": 37, "900 K": 44}, "doping_at_that_power_factor_per_cm3": {"300 K": 8e+20, "600 K": 1e+21, "900 K": 1e+21}, "seebeck_coefficient_at_that_power_factor_microvolt_per_K": {"300 K": 134, "600 K": 191, "900 K": 235}, "gap_of_these_bands_eV": 2.63}, "ground_state": {"method": "r²SCAN", "program": "dft", "energy_above_hull_meV_per_atom": 0, "magnetic_order": "none"}, "notes_on_the_results": {"notes": ["The bands have a gap of 2.63 eV, against a gap of 2.62 eV without spin–orbit coupling.", "Within 0.3 eV of their top, the valence bands have maxima at the zone-boundary point k = (0.5, 0, 0.5) (one valley, shared by 2 bands), at Γ (one valley, 0.05 eV lower), at the zone-boundary point k = (0, 0.5, 0) (one valley, 0.13 eV lower) and at Γ (one valley, shared by 2 bands, 0.18 eV lower). Here k is in the reciprocal axes of the conventional cell. Valleys with a barrier of under 15 meV between them count as one. Where two bands cross, the interpolation can make the crossing look like a valley.", "The sums count the calculated bands' states within 1.2 eV of the band edges, with BoltzTraP2's limit on the Fermi function's argument (fd._FD_XMAX) set to 60. For the second set, our script finds the mean squared velocity at each energy in bins of 0.005 meV, on up to eight randomly shifted k-meshes.", "BoltzTraP2 interpolated the bands from 428 k-points that symmetry leaves distinct, and misses further points near the edges by about 1 meV. The crystal's lattice planes lie up to 8.1 Å apart, so each k-point near a band edge was put on a line of 12 across the zone, at right angles to those planes. As a check, the sums were repeated with lines of half as many, and with a Fourier series that is smoother from one line to the next, each time with other random shifts. That changes the given tables of Seebeck coefficients and conductivities by 3% or less, with a coefficient's size taken as at least 86 μV/K and at most 500.", "The highest power factor is sought among the dopings of 10¹⁷ to 10²¹ per cm³ that give the coefficient the carriers' own sign, and leave the Fermi level within 0.5 eV of the gap. At 600 and 900 K it is still rising at one of those limits."]}, "run_times": {"this_property": ["r²SCAN+SOC single point with band energies, 5 runs (20 atoms, 36 k-points): from 23 s (bands at 29 k-points) to 2.5 min (bands at 139 k-points) on 16 vCPUs, summing to 6.7 min.", "BoltzTraP2, band interpolation and Boltzmann transport, 3 runs (20 atoms, 19 bands): from 24 s (428 irreducible k-points) to 35 s (268 irreducible k-points) on 4 vCPUs (AMD EPYC), summing to 84 s.", "BoltzTraP2, band interpolation and search for valleys (20 atoms, 19 bands, 156 irreducible k-points): 2 s on 4 vCPUs (AMD EPYC).", "Together these used 1.9 vCPU-hours."]}}